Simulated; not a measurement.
{"formula": "TiFeRhAl", "space_group": "F-43m", "property": "point defect", "of": {"defect": "interstitial H"}, "method": {"name": "r²SCAN supercell at one k-point, searched from several starting structures in PBEsol, corrected for its size, and set against HSE06's band edges", "program": "VASP 6.6.1, with our DFT code for the band edges and the permittivity, and pydefect 0.10.1 for the correction", "known_error": "Hydrogen's levels were 0.07 eV from measured ones on average in eight semiconductors; formation energies were 0.5 eV off for Schottky and Frenkel pairs, nearly all in halides, and a like calculation of neutral oxygen vacancies was 0.8 eV off."}, "notes": ["This method can miss carriers that trap themselves on low-spin Co in its oxides, so it may miss one on Fe and Rh here, and a shallow level may in truth be deep.", "H₂ is taken as no richer than at 1000 K and 1 bar, and all else is at 0 K.", "Only its likeliest places were calculated, so a lower one may have been missed. Only the nearest neighbours are listed, so longer bonds may be left out. HSE06 may make the gap of a non-magnetic compound of Fe far too wide, as it does pyrite's by over 1 eV, so levels may lie nearer one edge or both than is given. The edges' error also passes into the formation energies of charged states, and of those with a shallow or localised carrier.", "The remaining notes are on the crystal's structure and ground state.", "In an intermetallic compound, boride, carbide or silicide of a transition metal, the gap in r²SCAN can be too wide as well as too narrow."], "caution": "Some of these results are doubtful; see the notes after them.", "structure": {"cell": {"a": 5.924}, "sites": [["Ti", "4a", 0, 0, 0], ["Fe", "4c", 0.25, 0.25, 0.25], ["Rh", "4d", 0.75, 0.75, 0.75], ["Al", "4b", 0.5, 0.5, 0.5]], "relaxed_in": "r²SCAN", "starting_structure": "a calculated one from the Open Quantum Materials Database"}, "values": {"host_band_gap_eV": 1.29, "stable_charges": [1, 0], "transition_levels": [{"charges": "+1/0", "above_valence_band_eV": 1.29, "below_conduction_band_eV": 0.0, "kind": "shallow donor"}], "formation_energy_with_fermi_level_at_valence_band_top_eV": {"+1": 0.92, "0": 2.21}, "formation_energy_with_fermi_level_in_mid_gap_eV": 1.57, "growth_for_these_energies": {"favours_the_defect": "most", "chemical_potentials_from_elements_at_0_K_eV": {"H": -0.71}, "in_equilibrium_with": ["H₂ gas at 1000 K and 1 bar"]}}, "ground_state": {"method": "r²SCAN", "program": "our DFT code", "energy_above_hull_meV_per_atom": 0, "magnetic_order": "none"}, "notes_on_the_results": {"notes": ["Charges from +1 to −1 were calculated, in a supercell of 64 atoms whose images lie 10.3 Å apart. There, at one mean-value k-point, away from Γ, VASP relaxed 13 defect structures with PBEsol, and then, with r²SCAN, the best at each charge that the defect held. A relaxation stops, often at its first step in the second functional, once it is predicted to gain under 4 meV more in the first or 8 meV in the second, and that gain is counted. One that runs out of steps may have up to 50 meV left. The size correction (after Kumagai and Oba) uses a static permittivity of 54. Across a direct gap of only 0.40 eV that permittivity may be too large, and so the correction too small.", "Aligned by the mean electrostatic potential, HSE06's valence-band top lies 0.39 eV below r²SCAN's, and its conduction-band bottom 0.53 eV above r²SCAN's, whose gap is 0.37 eV with the supercell's settings. Unless it is said below, a deep level stays put while those edges move, so its depth changes by that edge's shift.", "The level (+1/0) is shallow: no deeper state of its electron was found by a search that began in PBEsol, and a hydrogen-like model with a calculated band mass of 0.78 free-electron masses binds it by under 0.01 eV.", "At a charge of +1, it has 1 Fe at 1.56 Å, 1 Rh at 1.68 Å and 1 Al at 1.90 Å."]}, "run_times": {"this_property": ["Our DFT code, r²SCAN single point (4 atoms, 6×6×6 k-mesh): 3 s on 4 vCPUs (AMD EPYC).", "Our DFT code, HSE06 single point with band energies (4 atoms, 7×7×7 k-mesh, bands at 3 k-points): 51 s on 16 vCPUs (Intel Xeon).", "Our DFT code, r²SCAN single point with band energies (4 atoms, 7×7×7 k-mesh, bands at 4 k-points): 7 s on 4 vCPUs (Intel Xeon).", "Our DFT code, r²SCAN DFPT Γ-point phonons, permittivity and Born charges with their ground state (4 atoms, 9×9×9 k-mesh, 14×14×14 k-mesh for the density and further k-points of its own for the field's response): 73 s on 4 vCPUs (AMD EPYC).", "pydefect, finite-size charge corrections, 12 runs: 2 to 3 s each on 4 vCPUs (AMD EPYC), summing to 28 s.", "Its runs, timed or not, include those on the perfect crystal, and any on an element, but not those behind its hull of competing phases."]}}